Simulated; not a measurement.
{"formula": "AgCuS", "space_group": "Pnma", "property": "refractive index and optical absorption", "method": {"name": "r²SCAN by independent particles, moved to HSE06's gap, without excitons, local fields, phonons or spin–orbit coupling", "program": "dft", "known_error": "In our tests on 54 crystals with direct gaps over 1.2 eV, it missed the refractive index measured below the gap by 3% on average, while Abbe numbers were about a quarter too high, and absorption near the edge was often only half the measured."}, "notes": ["The onsets share the error of HSE06's gap. In our tests on 80 compounds of Cu or Ag, HSE06 missed the measured gap by 0.35 eV on average, and was usually too narrow.", "The remaining notes are on the crystal's structure and ground state.", "A measured crystal that otherwise matches it is reported with a distortion to a lower symmetry, which the calculated one lacks.", "r²SCAN puts Cu's and Ag's filled d levels too high, so such a compound's gap is typically 0.6 to 1.1 eV too narrow, and can close."], "caution": "Some of these results are doubtful; see the notes after them.", "values": {"refractive_index_at_long_wavelengths": 3.07, "electronic_permittivity": 9.45, "refractive_index_at_589_nm": 3.35, "refractive_index_at_589_nm_by_polarisation": {"along a": 3.21, "along b": 3.65, "along c": 3.21}, "birefringence_at_long_wavelengths": 0.327, "birefringence_at_589_nm": 0.443, "abbe_number": null, "onset_of_direct_absorption_at_1_per_μm_eV": 1.36, "onset_above_band_gap_eV": 0.14, "onset_of_direct_absorption_at_10_per_μm_eV": 1.76, "direct_absorption_at_589_nm_per_μm": 11, "efficiency_of_an_ideal_solar_cell_0.5_μm_thick_by_direct_absorption_percent": 29.3}, "structure": {"cell": {"a": 8.156, "b": 3.98, "c": 6.577}, "sites": [["Ag", "4c", 0.0127, 0.25, 0.1787], ["Cu", "4c", 0.24, 0.25, 0.8015], ["S", "4c", 0.2268, 0.25, 0.4519]], "relaxed_in": "r²SCAN", "starting_structure": "a measured one from the Crystallography Open Database"}, "ground_state": {"method": "r²SCAN", "program": "dft", "energy_above_hull_meV_per_atom": 17, "magnetic_order": "none"}, "notes_on_the_results": {"notes": ["Every transition is moved up by 0.57 eV, which makes the least direct gap 1.22 eV, as in HSE06. That is also its band gap.", "The transition across r²SCAN's least direct gap, at Γ, is forbidden or nearly so: its Kane energy 2|p|²/m is under 0.01 eV. The first transition at that point whose mean Kane energy is 1 eV or more lies 2.36 eV higher.", "Some polarisation reaches 1 per μm at 1.35 eV, and at 1.65 eV all of them do, a spread of 0.30 eV. By axis, it is first reached at 1.65 eV along a, 1.50 eV along b and 1.35 eV along c.", "Up to 8 eV, the mean ε₂, smoothed, has peaks of 10 at 3.4 eV and 7.8 at 6.2 eV.", "Light of 589 nm lies above the direct gap, so the index there is the real part of a complex one, which we haven't tested and which can change fast with the wavelength. The mean index rises by 0.5874 from 656 to 486 nm, for an Abbe number of 4.0, which doesn't count, since the crystal absorbs at or near those wavelengths.", "Sunlight (AM1.5G) offers 38.9 mA/cm² above the band gap of 1.22 eV, of which a film 500 nm thick on a mirror, with no reflection at its front, absorbs 34.4. With only the radiative loss of a perfect absorber with that gap, a film's efficiency would be 29.3%.", "The remaining notes are on the crystal's structure and ground state.", "The crystal's relaxation began in space group Pmc2_1 with 12 atoms in the primitive cell, and ended within 0.03 Å of the higher symmetry of space group Pnma."]}, "run_times": {"this_property": ["HSE06 single point with band energies (12 atoms, 72 k-points, bands at 2 k-points): 34 s on 16 vCPUs (AMD EPYC).", "r²SCAN single point with independent-particle optics, 2 runs (12 atoms, 144 k-points): 33 s (1 k-point for the optics, 17 empty bands) and 9.1 min (43 empty bands) on 4 vCPUs (AMD EPYC).", "Together these used 48 vCPU-minutes."]}}